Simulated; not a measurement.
{"formula": "Nb5Rh4Cu", "space_group": "P4/mmm", "property": "relaxed structure and formation energy", "method": {"name": "r²SCAN", "program": "dft", "known_error": "On alloys and other crystals with few anions or none in our tests, it missed measured formation enthalpies by 0.05 eV per atom and volumes by 1.5% on average. Its competing phases and elements may have used any of our builds. Put on one zero, their energies agreed within 0.13 meV per atom in nine of ten, but about one magnetic run in fifty ended in another state."}, "notes": ["A learned potential took the relaxation's first steps, and DFT finished it. No distortion of lower symmetry was looked for, except any that an order of spins or orbitals brings, so the crystal may be unstable against one.", "The hull is built from a list of measured and predicted phases of these elements, in the same method. Most of those were relaxed by a learned potential and then loosely by DFT, which in a few left the potential's cell as it was.", "In our tests the cohesive energies of 22 transition metals missed by 0.4 eV per atom on average, and a compound carries its elements' errors in proportion.", "The states at the Fermi level are averaged over about 0.1 eV.", "A label such as Nb1 counts that element's sites, in the structure's order.", "The formation energy is relative to bcc Nb, fcc Rh and fcc Cu.", "Our list of phases has no other structure of this formula, so none was compared."], "values": {"formation_energy_eV_per_atom": -0.331, "energy_above_hull_meV_per_atom": 50, "cohesive_energy_eV_per_atom": 6.11, "band_gap_eV": 0.0, "states_at_fermi_level_per_eV_per_atom": 0.85, "unenhanced_sommerfeld_coefficient_mJ_per_K2_per_mol_of_atoms": 2.01, "density_g_per_cm3": 10.07, "volume_Å3_per_atom": 15.49, "magnetic_order": "none", "dimensions_of_bonding": 3, "is_polar": false, "nearest_neighbours_Å": {"Nb–Cu": 2.77, "Nb–Rh": 2.78}, "neighbours": {"Nb1": "8 Rh at 2.78 Å and 4 Nb at 2.84 Å [cuboctahedron]", "Nb2": "8 Rh (4 at 2.78 and 4 at 2.79 Å) and 4 Nb at 2.84 Å [cuboctahedron]", "Nb3": "4 Cu at 2.77 Å, 4 Rh at 2.78 Å and 4 Nb at 2.84 Å [cuboctahedron]", "Rh1": "8 Nb (4 at 2.78 and 4 at 2.79 Å) and 4 Rh at 2.84 Å [cuboctahedron]", "Rh2": "8 Nb at 2.78 Å and 4 Rh at 2.84 Å [cuboctahedron]", "Cu": "8 Nb at 2.77 Å and 4 Cu at 2.84 Å [cuboctahedron]"}, "shortest_distances_of_other_pairs_Å": {"Rh–Cu": 3.83}, "lowest_mixture_of_other_formulas": [{"formula": "Nb2Rh", "space_group": "P4_2/mnm", "share_of_atoms": 0.66, "formation_energy_eV_per_atom": -0.365, "structure_is_from": "Alexandria"}, {"formula": "NbRh3", "space_group": "P6_3/mmc", "share_of_atoms": 0.24, "formation_energy_eV_per_atom": -0.582, "structure_is_from": "the Materials Project"}, {"formula": "Cu", "share_of_atoms": 0.1}], "energy_above_that_mixture_meV_per_atom": 50}, "structure": {"cell": {"a": 2.838, "c": 19.236}, "sites": [["Nb", "1a", 0, 0, 0], ["Nb", "2g", 0, 0, 0.201], ["Nb", "2g", 0, 0, 0.4011], ["Rh", "2h", 0.5, 0.5, 0.1], ["Rh", "2h", 0.5, 0.5, 0.3011], ["Cu", "1d", 0.5, 0.5, 0.5]], "relaxed_in": "r²SCAN", "before_relaxation": {"source": "a calculated one from the Alexandria database", "space_group": "P4/mmm", "cell": {"a": 2.861, "c": 19.475}, "sites": [["Nb", "1a", 0, 0, 0], ["Nb", "2g", 0, 0, 0.2007], ["Nb", "2g", 0, 0, 0.4002], ["Rh", "2h", 0.5, 0.5, 0.1], ["Rh", "2h", 0.5, 0.5, 0.3015], ["Cu", "1d", 0.5, 0.5, 0.5]]}}, "notes_on_the_results": {"notes": ["No lower state came from starting with parallel or opposed spins."]}, "run_times": {"relaxation_and_ground_state": ["The learned potential PET-MAD, first guess at the structure, which DFT may not use (10 atoms): 13 s on 4 vCPUs (Intel Xeon).", "r²SCAN single point, 19 runs: from 9 s (10 atoms, 288 k-points, light settings) to 49 s (20 atoms, 98 k-points, spin-polarised, light settings) on 4 vCPUs, summing to 7.2 min.", "r²SCAN single point, 3 runs (20 atoms, spin-polarised, light settings): from 10 s (121 k-points) to 11 s (98 k-points) on 16 vCPUs (AMD EPYC), summing to 32 s.", "r²SCAN relaxation (10 atoms, 242 k-points, 5 steps): 20 s on 4 vCPUs (AMD EPYC).", "r²SCAN relaxation (10 atoms, 576 k-points, 4 steps): 10 s on 16 vCPUs (AMD EPYC).", "r²SCAN single point with band energies (10 atoms, 288 k-points, bands at 167 k-points): 12 s on 16 vCPUs (AMD EPYC).", "Together these used 46 vCPU-minutes."]}}